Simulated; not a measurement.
{"formula": "Ba5HfN4F2", "space_group": "Amm2", "property": "infrared spectrum", "method": {"name": "r²SCAN, from the harmonic vibrations at Γ and the Born charges", "program": "dft", "known_error": "In our tests of r²SCAN on 200 measured infrared and Raman lines of 41 crystals, half of the frequencies were within 1.6% and nine in ten within 7%, soft ones worst, but no intensity was compared with a measurement."}, "notes": ["By symmetry, the optical modes are 6A2, seen in Raman spectra alone; and 10A1 + 8B1 + 9B2, seen in both Raman and infrared spectra.", "Only a few kinds of bond are examined in naming a mode's motion, so it may also stretch others.", "The lines are at their harmonic, transverse frequencies. Stability away from Γ wasn't calculated. Intensities are areas, averaged over directions and for a mole of the formula as it's written. A relative one has the largest as 100, and is null where symmetry forbids the line. Brackets give the direction of the field that is absorbed. Only the main shares of the kinetic energy are given.", "The values leave out spin–orbit coupling.", "The remaining notes are on the crystal's structure and ground state.", "The gap in r²SCAN is typically 20 to 30% too narrow, by our tests."], "caution": "Some of these results are doubtful; see the notes after them.", "structure": {"cell": {"a": 7.793, "b": 10.548, "c": 6.421}, "sites": [["Ba", "2a", 0, 0, 0], ["Ba", "8f", 0.2791, 0.1803, 0.4905], ["Hf", "2b", 0.5, 0, 0.0134], ["N", "4c", 0.2825, 0, 0.2024], ["N", "4e", 0.5, 0.1596, 0.8236], ["F", "4d", 0, 0.2124, 0.7636]], "relaxed_in": "r²SCAN", "starting_structure": "a calculated one from the Alexandria database"}, "values": {"infrared_active_lines": 27, "strongest_line_cm-1": 500, "its_intensity_km_per_mol": 1603, "total_intensity_km_per_mol": 10324, "highest_polar_longitudinal_frequency_cm-1": 655, "lines": [{"frequency_cm-1": 55, "symmetry": "B1 (∥ a)", "relative_intensity": 0, "raman_active": true, "kinetic_energy": "Ba 93%"}, {"frequency_cm-1": 61, "symmetry": "A2", "relative_intensity": null, "raman_active": true, "kinetic_energy": "Ba 98%"}, {"frequency_cm-1": 74, "symmetry": "A2", "relative_intensity": null, "raman_active": true, "kinetic_energy": "Ba 99%"}, {"frequency_cm-1": 76, "symmetry": "B1 (∥ a)", "relative_intensity": 0, "raman_active": true, "kinetic_energy": "Ba 86%"}, {"frequency_cm-1": 85, "symmetry": "B2 (∥ b)", "relative_intensity": 2, "raman_active": true, "kinetic_energy": "Ba 78%"}, {"frequency_cm-1": 98, "symmetry": "A1 (∥ c)", "relative_intensity": 0, "raman_active": true, "kinetic_energy": "Ba 97%"}, {"frequency_cm-1": 102, "symmetry": "B1 (∥ a)", "relative_intensity": 0, "raman_active": true, "kinetic_energy": "Ba 99%"}, {"frequency_cm-1": 107, "symmetry": "B2 (∥ b)", "relative_intensity": 0, "raman_active": true, "kinetic_energy": "Ba 91%"}, {"frequency_cm-1": 115, "symmetry": "A1 (∥ c)", "relative_intensity": 2, "raman_active": true, "kinetic_energy": "Ba 85%"}, {"frequency_cm-1": 116, "symmetry": "A2", "relative_intensity": null, "raman_active": true, "kinetic_energy": "Ba 93%"}, {"frequency_cm-1": 135, "symmetry": "A1 (∥ c)", "relative_intensity": 24, "raman_active": true, "kinetic_energy": "Ba 49%, Hf 42%"}, {"frequency_cm-1": 137, "symmetry": "B2 (∥ b)", "relative_intensity": 2, "raman_active": true, "kinetic_energy": "Ba 82%"}, {"frequency_cm-1": 138, "symmetry": "B2 (∥ b)", "relative_intensity": 23, "raman_active": true, "kinetic_energy": "Ba 49%, Hf 40%"}, {"frequency_cm-1": 139, "symmetry": "A1 (∥ c)", "relative_intensity": 0, "raman_active": true, "kinetic_energy": "Ba 49%, F 37%"}, {"frequency_cm-1": 144, "symmetry": "B1 (∥ a)", "relative_intensity": 21, "raman_active": true, "kinetic_energy": "Hf 57%, Ba 36%", "motion": "shifts HfN₄ groups"}, {"frequency_cm-1": 150, "symmetry": "A1 (∥ c)", "relative_intensity": 6, "raman_active": true, "kinetic_energy": "F 55%, Ba 45%"}, {"frequency_cm-1": 163, "symmetry": "B2 (∥ b)", "relative_intensity": 12, "raman_active": true, "kinetic_energy": "F 72%, Ba 23%"}, {"frequency_cm-1": 172, "symmetry": "A1 (∥ c)", "relative_intensity": 6, "raman_active": true, "kinetic_energy": "F 97%"}, {"frequency_cm-1": 198, "symmetry": "A2", "relative_intensity": null, "raman_active": true, "kinetic_energy": "F 77%, N 17%"}, {"frequency_cm-1": 199, "symmetry": "B2 (∥ b)", "relative_intensity": 5, "raman_active": true, "kinetic_energy": "F 92%"}, {"frequency_cm-1": 199, "symmetry": "B1 (∥ a)", "relative_intensity": 24, "raman_active": true, "kinetic_energy": "F 85%"}, {"frequency_cm-1": 209, "symmetry": "A2", "relative_intensity": null, "raman_active": true, "kinetic_energy": "N 73%, F 22%", "motion": "turns HfN₄ groups"}, {"frequency_cm-1": 281, "symmetry": "B1 (∥ a)", "relative_intensity": 69, "raman_active": true, "kinetic_energy": "N 89%"}, {"frequency_cm-1": 287, "symmetry": "B2 (∥ b)", "relative_intensity": 70, "raman_active": true, "kinetic_energy": "N 85%", "motion": "bends HfN₄ groups"}, {"frequency_cm-1": 297, "symmetry": "A2", "relative_intensity": null, "raman_active": true, "kinetic_energy": "N 100%", "motion": "bends HfN₄ groups"}, {"frequency_cm-1": 334, "symmetry": "B2 (∥ b)", "relative_intensity": 17, "raman_active": true, "kinetic_energy": "N 89%", "motion": "turns HfN₄ groups"}, {"frequency_cm-1": 342, "symmetry": "A1 (∥ c)", "relative_intensity": 29, "raman_active": true, "kinetic_energy": "N 96%", "motion": "bends HfN₄ groups"}, {"frequency_cm-1": 372, "symmetry": "B1 (∥ a)", "relative_intensity": 0, "raman_active": true, "kinetic_energy": "N 92%"}, {"frequency_cm-1": 405, "symmetry": "A1 (∥ c)", "relative_intensity": 78, "raman_active": true, "kinetic_energy": "N 93%", "motion": "bends HfN₄ groups"}, {"frequency_cm-1": 490, "symmetry": "B1 (∥ a)", "relative_intensity": 90, "raman_active": true, "kinetic_energy": "N 90%", "motion": "stretches Hf–N antisymmetrically"}, {"frequency_cm-1": 500, "symmetry": "B2 (∥ b)", "relative_intensity": 100, "raman_active": true, "kinetic_energy": "N 94%", "motion": "stretches Hf–N antisymmetrically"}, {"frequency_cm-1": 503, "symmetry": "A1 (∥ c)", "relative_intensity": 60, "raman_active": true, "kinetic_energy": "N 95%", "motion": "stretches Hf–N antisymmetrically"}, {"frequency_cm-1": 654, "symmetry": "A1 (∥ c)", "relative_intensity": 0, "raman_active": true, "kinetic_energy": "N 100%", "motion": "stretches Hf–N symmetrically"}]}, "ground_state": {"method": "r²SCAN", "program": "dft", "energy_above_hull_meV_per_atom": 36, "magnetic_order": "none"}, "notes_on_the_results": {"notes": ["The second strongest line, at 490 cm⁻¹, is 90% as strong as the strongest, so a small error could make them change places.", "The Born charges, as means over directions and each element's atoms, are 2.58 for Ba, 2.65 for Hf, −3.15 for N and −1.49 for F. A line's dipole needn't follow from the mean Born charges, since their principal values run from 1.74 to 4.43 for Ba, from 2.26 to 3.31 for Hf, from −4.27 to −2.12 for N and from −1.97 to −0.99 for F."]}, "run_times": {"this_property": ["r²SCAN DFPT Γ-point phonons, permittivity and Born charges with their ground state (12 atoms, 96 k-points, further k-points of its own for the field's response): 49 s on 16 vCPUs (AMD EPYC)."]}}